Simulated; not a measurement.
{"formula": "SeI3", "space_group": "C2/m", "property": "Bader charges", "method": {"name": "r²SCAN+rVV10, with Bader's analysis of the density", "program": "our DFT code", "known_error": "In our tests on over 100 crystals, our DFT code's and VASP's mean charges of an element differed by 0.01 e in the median, and by about 0.3 e at most, in perchlorates, where our DFT code's match a calculation with all the electrons."}, "notes": ["Sites are numbered by element in the order of the structure's list, and are given only where an element's atoms differ by 0.05 e or more.", "A Bader charge is not an oxidation state: in a salt it's usually smaller, and in an alloy it also counts how the atoms share the space.", "Our own script averages the atoms' charges, and gives any maximum of the density on a bond between two like atoms of a non-metal or metalloid to those atoms.", "The values leave out spin–orbit coupling.", "The remaining notes are on the crystal's structure and ground state.", "The gap of a halide in r²SCAN+rVV10 is typically 25 to 35% too narrow, by our tests."], "structure": {"cell": {"a": 15.546, "b": 9.288, "c": 4.525, "beta": 98.89}, "sites": [["Se", "4i", 0.0757, 0, 0.1029], ["I", "4i", 0.3093, 0, 0.4537], ["I", "8j", 0.1228, 0.2368, 0.8212]], "relaxed_in": "r²SCAN+rVV10", "starting_structure": "a calculated one from the Open Quantum Materials Database"}, "values": {"mean_charges_e": {"Se": 0.03, "I": -0.01}, "charges_of_unlike_sites_e": {"I1": -0.15, "I2": 0.06}, "mean_basin_volumes_Å3": {"Se": 26.5, "I": 43.3}}, "ground_state": {"method": "r²SCAN+rVV10", "program": "our DFT code", "energy_above_hull_meV_per_atom": 0, "magnetic_order": "none"}, "notes_on_the_results": {"notes": ["The basins leave out 3% of the cell, where the density is under 0.001 electrons per bohr³.", "The remaining notes are on the crystal's structure and ground state.", "The crystal's relaxation began in space group Cm with 8 atoms in the primitive cell, and ended within 0.03 Å of the higher symmetry of space group C2/m."]}, "run_times": {"this_property": ["Our DFT code, r²SCAN+rVV10 single point with Bader charges (8 atoms, 112 k-points): 67 s on 4 vCPUs (Intel Xeon)."]}}